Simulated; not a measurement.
{"formula": "Rb2AgCuCl6", "space_group": "I4/mmm", "property": "orbital make-up of the electronic states", "method": {"name": "r²SCAN+U+rVV10 (U = 3 eV on Cu), with Löwdin's projections of the states", "program": "our DFT code", "known_error": "In our tests on eleven compounds of Cr to Ni, VASP's U, which acts on other orbitals than our DFT code's, gave the d states 1 to 9 points more of the valence edge, in one made the lowest empty state another band's, and moved the d states' centre up by up to 0.4 eV and the anion's p down by up to 0.6 in the five where those were compared, while another choice of orbitals often changes a share by 10 to 60% of itself."}, "notes": ["Our DFT code projects the states on free atoms' orbitals, made orthogonal by Löwdin's method, and our own script averages over energy, so counts and shares are approximate.", "A shell's centre is the mean energy of the middle 80% of its filled states, over all its element's atoms, and its marks are the means around their 10% and 90% points. Its count includes its share of the bonds, so a formally empty shell has one too.", "Energies are from the Fermi level, and states are counted down to −12 eV, or −17 for Rb 4p and Cl 3p. A shell may have gaps between its marks, so its centre is a mean and needn't be a level. Weight in a distant band can pull a mark far out, and the centre too.", "The U lowers the filled states of the shell that it acts on and raises the empty ones, so these figures depend on its size.", "Densities of states are of both spins, and are converged to about 5%, except beside narrow peaks and in dips. Those at the Fermi level are averaged over about 0.1 eV, so beside a steep edge they take in its tail.", "The empty d shell of Rb isn't projected on, though those of Ca, Sr and Ba are. So the other atoms' figures take in part of that weight, and can read up to about a fifth higher than they would beside one of those three.", "The rest of the states lies in shells that aren't named, such as most elements' outer s, or in no orbital, as between the atoms. Most metals' empty p shells aren't projected on, so their neighbours' counts and shares take in part of that weight.", "These states are calculated without spin–orbit coupling, which would split Rb 4p.", "The remaining notes are on the crystal's structure and ground state.", "r²SCAN+U+rVV10 can choose the wrong magnetic order, or give one to a crystal that really has none."], "caution": "The crystal's structure or ground state is in some doubt; see the notes after the results.", "structure": {"cell": {"a": 6.956, "c": 10.167}, "sites": [["Rb", "4d", 0, 0.5, 0.25], ["Ag", "2a", 0, 0, 0], ["Cu", "2b", 0, 0, 0.5], ["Cl", "4e", 0, 0, 0.2382], ["Cl", "8h", 0.2671, 0.2671, 0]], "relaxed_in": "r²SCAN+U+rVV10 (U = 3 eV on Cu)", "starting_structure": "a calculated one from the Alexandria database"}, "values": {"filled_shells": {"Rb 4p": {"electrons_per_atom": 6.0, "centre_eV": -9.41, "lower_mark_eV": -9.5, "upper_mark_eV": -9.4}, "Ag 4d": {"electrons_per_atom": 9.5, "centre_eV": -3.55, "lower_mark_eV": -5.0, "upper_mark_eV": -1.5}, "Cu 3d": {"electrons_per_atom": 9.4, "centre_eV": -3.53, "lower_mark_eV": -4.8, "upper_mark_eV": -1.7}, "Cl 3p": {"electrons_per_atom": 5.6, "centre_eV": -2.4, "lower_mark_eV": -4.8, "upper_mark_eV": -1.1}}, "states_at_the_fermi_level_per_eV_per_atom": 0.17, "mean_states_per_eV_per_atom_in_ranges_from_the_fermi_level": {"−1.5 to 0 eV": 0.69, "−0.3 to 0 eV": 0.14, "0 to 0.3 eV": 0.21, "0 to 1.5 eV": 0.13}, "shares_at_the_fermi_level_percent": {"Cl 3p": 63, "Ag 4d": 23, "Cu 3d": 10, "the rest": 4}, "states_at_the_fermi_level_per_eV_per_atom_of_its_element": {"Ag 4d": 0.38, "Cu 3d": 0.17, "Cl 3p": 0.17}}, "ground_state": {"method": "r²SCAN+U+rVV10", "program": "our DFT code", "energy_above_hull_meV_per_atom": 9, "magnetic_order": "antiferromagnetic"}, "notes_on_the_results": {"notes": ["Within 1.5 eV of the Fermi level the density of states, per eV and atom and averaged over about 0.1 eV, is highest (1.85) at −1.35 eV. It stays above half of that from −2.48 to −1.02 eV, which reaches beyond those 1.5 eV. Within 1.5 eV of the Fermi level it is lowest (0.000) at the upper end of that range.", "The remaining notes are on the crystal's structure and ground state.", "In its magnetic order, a distortion strains the crystal by up to 1.2% and shifts atoms by up to 0.06 Å, which is averaged out in the structure that is given.", "The electrons with a U may settle in several states, and this is the lowest that a search found in this cell.", "The crystal comes out as a metal with its U, which suits insulators: a U favours moments, and an order of charges or orbitals that would open a gap can be missed."]}, "run_times": {"this_property": ["Our DFT code, r²SCAN+U+rVV10 single point with density of states (20 atoms, 100 k-points, 700-point k-mesh for the density of states, spin-polarised): 97 s on 16 vCPUs (Intel Xeon)."]}}